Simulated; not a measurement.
{"formula": "PtC4N2H16Cl6", "space_group": "Immm", "property": "spin–orbit splittings at the band edges", "method": {"name": "r²SCAN with spin–orbit coupling", "program": "dft", "known_error": "In our tests on 11 semiconductors with no atom heavier than tellurium, r²SCAN's split-off energies were typically 5% under the measured ones (in Carrier and Wei, arXiv:cond-mat/0403409), while its gaps are usually too narrow, and its spin splittings have had only one test against measurement (Sakano et al., arXiv:1205.3005)."}, "notes": ["The bands, and so the gap, were made self-consistent with spin–orbit coupling, with no atom moved.", "The crystal has an inversion, which with time reversal keeps every level twofold, so no band's spins are split.", "Coordinates of k are in the reciprocal axes of the conventional cell.", "The remaining notes are on the crystal's structure and ground state.", "In a crystal of molecules, the gap in r²SCAN+rVV10 was typically 35 to 45% narrower than by G₀W₀ in our tests.", "With spin–orbit coupling a gap in r²SCAN+rVV10 is usually too narrow, so it needn't be nearer the real one than the gap without."], "caution": "Some of these results are doubtful; see the notes after them.", "values": {"r²SCAN_gap_without_the_coupling_eV": 2.46, "r²SCAN_gap_with_the_coupling_eV": 2.32, "valence_top_at": "near k = (0.56, 0, 0)", "conduction_bottom_at": "zone-boundary point k = (0.5, 0.5, 0)", "valence_spin_splitting_meV": 0, "valence_spin_splitting_coefficient_α_eV_Å": 0, "conduction_spin_splitting_meV": 0, "conduction_spin_splitting_coefficient_α_eV_Å": 0}, "structure": {"cell": {"a": 6.924, "b": 9.946, "c": 11.095}, "sites": [["N", "4i", 0, 0, 0.2072], ["H", "8l", 0, 0.2111, 0.2209], ["H", "8m", 0.1179, 0, 0.1511], ["H", "16o", 0.1289, 0.1255, 0.3364], ["Pt", "2b", 0, 0.5, 0.5], ["C", "8l", 0, 0.1245, 0.2806], ["Cl", "4j", 0.5, 0, 0.2109], ["Cl", "8n", 0.2597, 0.1644, 0]], "relaxed_in": "r²SCAN+rVV10", "starting_structure": "a calculated one from the Materials Project"}, "ground_state": {"method": "r²SCAN+rVV10", "program": "dft", "energy_above_hull_meV_per_atom": 74, "magnetic_order": "none"}, "notes_on_the_results": {"notes": ["Without the coupling, the valence edge at the zone-boundary point k = (0.5, 0, 0.5) has three levels within 277 meV. With it, the second pair of levels there lies 393 meV lower than the first, and the third 517 meV lower. The closest fit to one threefold level has a split-off energy of 413 meV, with the reverse of the coupling's sign in p orbitals. That doesn't count as a value, since without the coupling another level lies only 49 meV beyond them, and may be among those pairs.", "Without the coupling, the conduction edge isn't a threefold level that lies clear of the other bands, so it gets no split-off energy."]}, "run_times": {"this_property": ["r²SCAN single point, 2 runs (29 atoms): 6 s (24 k-points) and 17 s (96 k-points) on 4 vCPUs.", "r²SCAN single point with band energies, 2 runs (29 atoms, 24 k-points): 19 s (bands at 20 k-points) and 22 s (bands at 46 k-points) on 4 vCPUs (Intel Xeon).", "r²SCAN+SOC single point with band energies (29 atoms, 24 k-points, with a search for the band edges over many further k-points): 10 s on 16 vCPUs (AMD EPYC).", "Together these used 6.9 vCPU-minutes."]}}